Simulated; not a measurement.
{"formula": "K2HfF6", "space_group": "C2/c", "property": "Seebeck coefficient against doping and temperature", "of": {"carriers": "holes"}, "method": {"name": "Boltzmann equation at a constant relaxation time, on HSE06's bands with spin–orbit coupling, as our own script fitted them to its levels and r²SCAN's", "program": "The DFT code and BoltzTraP2 26.3.1", "known_error": "In our only tests with gaps over 1 eV in r²SCAN, on three oxides and TiCoSb, whose gaps reach 2.2 eV, it fell short of all 14 measured coefficients, typically by a third."}, "notes": ["BoltzTraP2 interpolated the bands from 53 k-points that symmetry leaves distinct, and misses further points near the edges by about 1 meV.", "Each mass is that of one parabolic band with as many holes and the same conductivity or Seebeck coefficient.", "The values without an axis are for grains of all orientations side by side. In so low a symmetry the axes are the conductivity's principal ones, which are found anew at each doping and temperature.", "While one sign of carrier conducts, the coefficient depends on how the relaxation time changes with energy, and not on its length. The second set of values has scattering in proportion to the density of states, which in doped crystals missed measurements by more, nearly always falling short, and sometimes had the wrong sign.", "Doping only moves the Fermi level in the static crystal's bands, which is crude at 10²¹ per cm³. Phonon drag and polarons are left out, and whether the crystal can be so doped or so heated isn't calculated.", "The remaining notes are on the crystal's structure and ground state.", "The gap of a halide in r²SCAN is typically 25 to 35% too narrow, by our tests."], "caution": "Some of these results are doubtful; see the notes after them.", "structure": {"cell": {"a": 6.552, "b": 11.387, "c": 6.87, "beta": 90.95}, "sites": [["K", "8f", 0.021, 0.1561, 0.0024], ["Hf", "4e", 0, 0.4516, 0.25], ["F", "8f", 0.0337, 0.4011, 0.954], ["F", "8f", 0.1899, 0.3062, 0.2766], ["F", "8f", 0.2095, 0.0132, 0.2801]], "relaxed_in": "r²SCAN", "starting_structure": "a calculated one from the Materials Project"}, "values": {"net_doping_per_cm3": [1e+18, 1e+19, 1e+20, 1e+21], "seebeck_coefficient_microvolt_per_K": {"300 K": [797, 598, 400, 200], "600 K": [821, 622, 424, 221], "900 K": [835, 637, 438, 236]}, "seebeck_coefficient_with_scattering_by_density_of_states_microvolt_per_K": {"300 K": [768, 570, 372, 175], "600 K": [809, 610, 412, 210], "900 K": [828, 630, 431, 230]}, "seebeck_coefficient_by_axis_microvolt_per_K": {"best conducting": {"300 K": [792, 593, 395, 194], "600 K": [815, 616, 418, 215], "900 K": [827, 628, 430, 227]}, "second": {"300 K": [804, 605, 406, 207], "600 K": [828, 629, 431, 228], "900 K": [841, 643, 444, 243]}, "third": {"300 K": [807, 608, 410, 209], "600 K": [832, 633, 435, 233], "900 K": [861, 663, 465, 266]}}, "conductivity_over_relaxation_time_1e18_per_ohm_m_s": {"300 K": [0.0021, 0.021, 0.21, 2.0], "600 K": [0.0013, 0.013, 0.13, 1.2], "900 K": [0.00089, 0.0089, 0.089, 0.83]}, "conductivity_over_relaxation_time_by_axis_1e18_per_ohm_m_s": {"best conducting": {"300 K": [0.0037, 0.037, 0.37, 3.4], "600 K": [0.0021, 0.021, 0.21, 2.0], "900 K": [0.0014, 0.014, 0.14, 1.3]}, "second": {"300 K": [0.0023, 0.023, 0.23, 2.2], "600 K": [0.0015, 0.015, 0.15, 1.4], "900 K": [0.001, 0.01, 0.1, 0.99]}, "third": {"300 K": [0.00039, 0.0039, 0.039, 0.37], "600 K": [0.00025, 0.0025, 0.025, 0.24], "900 K": [0.00019, 0.0019, 0.019, 0.18]}}, "fermi_level_below_the_valence_band_top_eV": {"300 K": [-0.19, -0.13, -0.07, -0.01], "600 K": [-0.43, -0.31, -0.19, -0.07], "900 K": [-0.67, -0.5, -0.32, -0.13]}, "conductivity_mass_in_electron_masses": {"300 K": [13, 13, 13, 14], "600 K": [22, 22, 22, 23], "900 K": [32, 32, 32, 34]}, "seebeck_mass_in_electron_masses": {"300 K": [10, 10, 10, 9.6], "600 K": [6.3, 6.3, 6.3, 5.8], "900 K": [4.7, 4.7, 4.7, 4.3]}, "highest_power_factor_over_relaxation_time_1e10_W_per_m_K2_s": {"300 K": 8.0, "600 K": 5.9, "900 K": 4.6}, "doping_at_that_power_factor_per_cm3": {"300 K": 1e+21, "600 K": 1e+21, "900 K": 1e+21}, "seebeck_coefficient_at_that_power_factor_microvolt_per_K": {"300 K": 200, "600 K": 221, "900 K": 236}, "gap_of_these_bands_eV": 8.79}, "ground_state": {"method": "r²SCAN", "program": "dft", "energy_above_hull_meV_per_atom": 0, "magnetic_order": "none"}, "notes_on_the_results": {"notes": ["The holes are so heavy that they may hop rather than move in bands, which the calculation assumes.", "The bands are r²SCAN's, corrected by a fit to HSE06's own levels at 40 k-points. Near the edges the fit misses a point that is left out of it by about 1 meV, on average.", "The bands have a gap of 8.79 eV, against a gap of 7.17 eV in r²SCAN with spin–orbit coupling.", "Within 0.3 eV of their top, the valence bands have maxima at the zone-boundary point k = (0, 1, 0) (one valley) and at the zone-boundary point k = (0, 1, 0.5) (one valley, 0.01 eV lower). Here k is in the reciprocal axes of the conventional cell. Valleys with a barrier of under 15 meV between them count as one.", "The highest power factor is sought among the dopings of 10¹⁷ to 10²¹ per cm³ that give the coefficient the carriers' own sign, and leave the Fermi level within 0.5 eV of the gap. At 300, 600 and 900 K it is still rising at one of those limits."]}, "run_times": {"this_property": ["r²SCAN+SOC single point with band energies, 4 runs (18 atoms, 36 k-points): from 10 s (bands at 10 k-points) to 25 s (bands at 45 k-points) on 16 vCPUs (AMD EPYC), summing to 70 s.", "Gaussian-process model of a hybrid's correction to the bands, 3 runs: 1 to 2 s each on 4 vCPUs (AMD EPYC), summing to 4 s.", "HSE06+SOC single point with band energies, 4 runs (18 atoms, 3×3×3 k-mesh, light settings): from 52 s (bands at 9 k-points) to 68 s (bands at 6 k-points) on 32 vCPUs (AMD EPYC), summing to 4.1 min.", "BoltzTraP2, band interpolation and Boltzmann transport (18 atoms, 19 bands, 53 irreducible k-points): 7 s on 4 vCPUs (AMD EPYC).", "BoltzTraP2, band interpolation and search for valleys (18 atoms, 19 bands, 53 irreducible k-points): 3 s on 4 vCPUs (AMD EPYC).", "Together these used 2.5 vCPU-hours."]}}